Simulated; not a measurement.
{"formula": "Cs2ZnSn3Se8", "space_group": "P2_12_12_1", "property": "the gap in a hybrid made for molecules, with unscreened exchange at long range", "method": {"name": "a long-range corrected hybrid, starting from the crystal as relaxed in r²SCAN+rVV10", "program": "dft", "settings": {"hybrid": "CAM-B3LYP"}, "run_in": "CAM-B3LYP", "as_run": ["The DFT code calculated the crystal as relaxed in r²SCAN+rVV10, with no atom moved, in CAM-B3LYP, which has 19% exact exchange at short range and 65% at long range, with parameters fitted to molecules."], "in_general": "CAM-B3LYP (Yanai et al., 2004) and LC-ωPBE (Vydrov and Scuseria, 2006) lack a crystal's screening. Spin–orbit coupling and zero-point motion are left out. Allowing for those, in our tests CAM-B3LYP's gaps were 1 to 3 eV too wide in semiconductors and main-group oxides, and LC-ωPBE's 4 to 5, reaching 5 and 7 with partly filled d shells. CAM-B3LYP was within about 1 eV in alkali halides and alkaline-earth fluorides. The DFT code gives the levels and the moments. Our own scripts find the band edges, taking levels between the k-mesh's points from a like hybrid of shorter range."}, "notes": ["The DFT code calculated the crystal as relaxed in r²SCAN+rVV10, with no atom moved, in CAM-B3LYP, which has 19% exact exchange at short range and 65% at long range, with parameters fitted to molecules."], "structure": {"cell": {"a": 7.833, "b": 12.569, "c": 18.417}, "sites": [["Cs", "4a", 0.2215, 0.1821, 0.1565], ["Cs", "4a", 0.2492, 0.1228, 0.5523], ["Zn", "4a", 0.0129, 1.0004, 0.3454], ["Sn", "4a", 0.002, 0.4875, 0.651], ["Sn", "4a", 0.224, 0.429, 0.9853], ["Sn", "4a", 0.2419, 0.4444, 0.3201], ["Se", "4a", 0.0085, 0.121, 0.9564], ["Se", "4a", 0.012, 0.1213, 0.7421], ["Se", "4a", 0.0341, 0.8904, 0.2342], ["Se", "4a", 0.0405, 0.8777, 0.4496], ["Se", "4a", 0.232, 0.622, 0.1564], ["Se", "4a", 0.2292, 0.3577, 0.8545], ["Se", "4a", 0.2397, 0.6273, 0.9516], ["Se", "4a", 0.2469, 0.1319, 0.3507]], "relaxed_in": "r²SCAN+rVV10", "starting_structure": "a measured one from the Crystallography Open Database"}, "values": {"band_gap_by_CAM-B3LYP_in_eV": 4.5}, "notes_on_the_results": {"notes": ["Band gap (CAM-B3LYP): 4.50 eV, direct, at Γ. r²SCAN+rVV10's own gap is 1.51 eV, and direct."]}, "run_times": {"this_calculation": ["CAM-B3LYP single point (56 atoms, 4 k-points): 16 min on 32 vCPUs (AMD EPYC)."]}}